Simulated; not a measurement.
{"formula": "AlRuO4", "space_group": "P2_1/c", "property": "band gap and magnetic moments under pressure", "method": {"name": "r²SCAN, from cells of slightly less and more volume with the shape and atoms relaxed, at 0 K", "program": "dft", "known_error": "In our tests of r²SCAN on nine mostly stiff crystals without moments, the gap's dE/d ln V was on average 1.0 eV from the measured one and its dE/dP 7 meV per GPa, though a soft crystal's error per GPa can be many times that, and those tests say nothing of a magnet's slopes."}, "notes": ["The remaining notes are on the crystal's structure and ground state.", "r²SCAN can choose the wrong magnetic order, or give one to a crystal that really has none."], "caution": "The crystal's structure or ground state is in some doubt; see the notes after the results.", "values": {"gap_slope_with_pressure_meV_per_GPa": -6.7, "gap_slope_with_log_volume_eV": 1.56, "least_direct_gap_slope_with_log_volume_eV": 1.26, "log_moment_slope_with_log_volume": 0.62, "hydrostatic_bulk_modulus_GPa": 233}, "structure": {"cell": {"a": 5.343, "b": 4.495, "c": 5.357, "beta": 114.05}, "sites": [["Al", "2a", 0, 0, 0], ["Ru", "2d", 0.5, 0, 0.5], ["O", "4e", 0.1496, 0.1975, 0.3456], ["O", "4e", 0.3424, 0.692, 0.6476]], "relaxed_in": "r²SCAN", "starting_structure": "a calculated one from the Alexandria database"}, "ground_state": {"method": "r²SCAN", "program": "dft", "energy_above_hull_meV_per_atom": 7, "band_gap_eV": 0.53, "magnetic_order": "antiferromagnetic"}, "notes_on_the_results": {"notes": ["With 2% less and more volume (steps of 0.02 in ln V), and the shape and atoms relaxed, in the same magnetic order, the pressure changes by +4.88 and −4.43 GPa, which is a bulk modulus of 233 GPa. Each 1% of volume changes a by 0.37%, b by 0.35% and c by 0.35%, and the angles too.", "The r²SCAN gap changes by −33 meV when squeezed and by +29 meV when stretched, so dE/d ln V is 1.56 eV and dE/dP is −6.7 meV per GPa.", "The least direct gap changes by −25 meV when squeezed and by +25 meV when stretched, so its dE/d ln V is 1.26 eV and its dE/dP is −5.4 meV per GPa.", "The integral of the spin density's size, which is 0.42 μB per atom, changes by −1.24% when squeezed and by +1.25% when stretched, so d ln m/d ln V is 0.62.", "The remaining notes are on the crystal's structure and ground state.", "The crystal lies 7 meV per atom above another structure of this formula, one from our own calculations in space group I4_1md.", "Without a U, the gap in r²SCAN of a compound with moments on an open d shell can be several times too narrow.", "The ground state leaves out spin–orbit coupling, which is strong on Ru, and can change or remove the moments, and with them the order and any gap."]}, "run_times": {"this_property": ["r²SCAN relaxation in a fixed cell, 7 runs (24 atoms, 180 k-points, spin-polarised): from 25 s (3 steps) to 91 s (5 steps) on 16 vCPUs, summing to 7.3 min.", "r²SCAN single point with band energies, 3 runs (24 atoms, 180 k-points, spin-polarised): from 19 s to 60 s (both of those: bands at 90 k-points) on 16 vCPUs, summing to 1.9 min.", "Together these used 2.4 vCPU-hours."]}}